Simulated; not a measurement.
{"material": "amorphous Zr₅₉Ta₃₄Ni₇", "nominal_atomic_percent": {"Ni": 7.0, "Ta": 34.0, "Zr": 59.0}, "how_its_cells_were_made": "The learned potential PET-MAD-S 1.6 cooled 6 melts of about 100 atoms (starting temperature 2300 to 2400 K) at 18 to 55 K/ps, with its pressure corrected to DFT's, to 45% of their starting temperature, and then to 300 K in a few ps. VASP, in r²SCAN at one k-point, without spin, then relaxed each glass's atoms and volume at 0 K. So fast a quench leaves more disorder than a real glass has, and the composition may really crystallise or unmix.", "cell": "Number 3 of 6. One cell's values scatter about the glass's.", "atoms_in_the_cell": {"Ni": 7, "Ta": 34, "Zr": 59}, "structure": {"method": "A learned potential's quench, relaxed in r²SCAN by VASP.", "cubic_cell_side_angstrom": 12.748, "positions_angstrom": {"Ni": [[8.97, 0.83, 2.99], [8.47, 9.35, 4.47], [9.86, 3.6, 12.73], [1.8, 0.64, 4.43], [6.39, 9.03, 3.2], [8.64, 7.19, 12.32], [12.07, 5.99, 10.66]], "Ta": [[7.98, 2.23, 0.93], [4.14, 4.52, 7.39], [1.26, 8.94, 1.56], [3.28, 2.07, 8.69], [9.23, 12.67, 8.74], [2.79, 7.92, 10.19], [5.43, 3.13, 0.16], [4.82, 9.06, 8.31], [0.28, 8.98, 6.11], [2.19, 12.56, 10.11], [6.4, 1.75, 3.26], [2.12, 8.05, 4.28], [3.09, 4.99, 4.72], [4.92, 3.72, 10.2], [12.57, 3.68, 11.82], [11.71, 4.21, 8.76], [8.6, 11.82, 1.07], [1.03, 10.11, 11.39], [3.86, 9.52, 2.74], [3.25, 6.63, 2.16], [4.94, 0.87, 10.68], [9.8, 5.21, 10.92], [1.74, 4.24, 1.21], [3.49, 8.71, 0.07], [10.17, 6.59, 8.57], [10.15, 11.28, 3.62], [8.56, 5.26, 1.31], [5.7, 8.26, 11.12], [0.61, 2.11, 9.56], [10.38, 11.61, 11.36], [4.94, 6.41, 9.24], [7.97, 7.76, 9.66], [12.19, 12.04, 9.34], [11.37, 1.38, 7.59]], "Zr": [[8.94, 9.03, 1.86], [11.53, 3.62, 1.88], [2.6, 11.6, 0.64], [1.79, 10.17, 8.51], [4.3, 12.03, 7.91], [11.65, 8.67, 3.51], [10.16, 9.75, 8.81], [1.33, 3.47, 6.96], [10.16, 8.24, 6.1], [6.21, 0.36, 5.8], [11.07, 6.6, 0.82], [4.88, 6.97, 4.87], [6.94, 10.78, 9.22], [11.19, 3.5, 5.65], [7.14, 7.68, 6.99], [0.99, 3.27, 4.01], [6.83, 5.47, 11.68], [8.29, 10.8, 6.5], [7.58, 0.07, 11.47], [8.8, 3.41, 3.61], [1.95, 4.92, 9.65], [8.35, 9.63, 11.72], [1.34, 0.22, 7.05], [9.12, 0.81, 5.57], [6.3, 1.74, 8.29], [4.05, 12.36, 3.64], [6.35, 3.84, 5.64], [2.68, 2.34, 11.86], [11.65, 10.63, 1.03], [4.18, 10.69, 10.77], [9.03, 2.92, 7.86], [11.4, 11.39, 6.35], [12.59, 6.09, 6.24], [11.17, 8.44, 11.32], [6.06, 7.41, 1.28], [7.14, 11.52, 3.46], [7.72, 2.81, 10.8], [5.6, 9.87, 5.48], [2.65, 7.17, 7.19], [3.74, 2.57, 2.56], [1.12, 1.3, 1.88], [0.85, 11.03, 3.58], [10.67, 0.88, 1.01], [10.53, 5.79, 3.66], [3.87, 5.67, 12.16], [0.52, 6.09, 3.06], [2.82, 10.41, 5.74], [5.84, 4.71, 2.65], [9.09, 5.37, 6.15], [1.08, 6.71, 12.38], [10.57, 1.8, 10.54], [5.24, 0.47, 0.89], [7.36, 4.99, 8.7], [0.06, 7.72, 8.85], [5.92, 10.44, 0.64], [3.73, 2.1, 5.67], [0.14, 0.41, 12.0], [7.79, 6.87, 3.89], [11.82, 0.93, 4.23]]}}, "density": {"method": "The volume that VASP's r²SCAN gave after the learned potential's quench.", "known_error": "Against 31 measured amorphous metals it was 3% high on average, and its root-mean-square error in a change was 9%.", "g_per_cm3": 9.57}, "resistivity": {"method": "Calculated by the Kubo–Greenwood formula, in r²SCAN without spin, by our plane-wave PAW DFT code, at 500 eV on a shifted 3×3×3 mesh. The formula's delta function is broadened to a half-width of 0.1 eV at 1/e of its height. The conductivity is averaged over the axes. The structure is VASP's relaxed one, with no thermal motion, so the temperature enters only by the Fermi function. Spin–orbit coupling, localisation beyond the cell, and a real sample's impurities, voids and surfaces are left out.", "known_error": "It narrowly missed our bar on 93 measured amorphous metals with under 40% of Mn, Fe and Co. It was about 10% low on average, and the root-mean-square error of the logarithm was 26% (32% among films), against 53% for one constant. By a split made afterwards, the 71 that are based on transition metals give 21% against 28%, with 83% of clearly different pairs in the right order, where our bar is 85%. All ten that measure over 300 µΩ cm came out at 0.4 to 0.7 of that. Only one of the 93 held nitrogen, and none was a boride or phosphide of an early transition metal.", "cautions": ["Some of these results are doubtful; see the notes after them."], "at_300_k_microohm_cm": 144.0, "at_other_broadenings_microohm_cm": {"0.05 eV": 147.0, "0.2 eV": 139.0, "0.4 eV": 135.0}, "notes_on_the_results": {"cautions": ["In this cell, the program found no broadening at which the conductivity is level at 300 K.", "Among the checked alloys that were calculated at 100 to 200 µΩ cm, one constant did as well as this method (22%), so a small difference from another such alloy may not be real."]}}, "density_of_states": {"method": "Our sums over the same levels, in r²SCAN without spin, by our plane-wave PAW DFT code, each broadened by exp(−x²/s²) with s = 0.15 eV, and counting both spins.", "known_error": "It wasn't checked against measurements. A measured Sommerfeld coefficient is larger than the bare one, by the electrons' coupling to vibrations and spins.", "at_the_fermi_level_per_ev_and_atom": 1.0}, "run_times": ["r²SCAN ground state and Kubo–Greenwood sums in our DFT code (100 atoms): 513 s on 16 vCPUs (AMD EPYC)."]}